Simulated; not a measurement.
{"formula": "La2Ni4SnP3", "space_group": "P-4m2", "property": "plasma frequency and Fermi velocity", "method": {"name": "r²SCAN", "program": "The DFT code and BoltzTraP2 26.3.1", "known_error": "In our tests on 28 metals, its plasma frequencies missed the measured ones by 13% in the median and were mostly too high, most of all in the magnets Fe and FeSn, at 1.7 and 2.6 times the measured."}, "notes": ["BoltzTraP2 interpolated the bands from 1932 irreducible k-points. The sums over the Fermi surface are at 300 K, without spin–orbit coupling. The plasma frequency is Drude's, unscreened. All electrons are taken to have one mean free path λ, which isn't calculated. Correlations that make electrons heavier are left out."], "structure": {"cell": {"a": 4.115, "c": 9.748}, "sites": [["La", "2g", 0, 0.5, 0.2322], ["Ni", "1a", 0, 0, 0], ["Ni", "1b", 0.5, 0.5, 0], ["Ni", "2g", 0, 0.5, 0.6423], ["Sn", "1c", 0.5, 0.5, 0.5], ["P", "1d", 0, 0, 0.5], ["P", "2g", 0, 0.5, 0.8788]], "relaxed_in": "r²SCAN", "starting_structure": "a calculated one from the Alexandria database"}, "values": {"plasma_frequency_eV": 3.62, "rms_fermi_velocity_1e5_m_per_s": 3.75, "resistivity_times_mean_free_path_1e-16_ohm_m2": 15.2, "lowest_plasma_frequency_eV": 2.62, "highest_plasma_frequency_eV": 4.03, "resistivity_times_mean_free_path_along_best_axis_1e-16_ohm_m2": 12.4, "resistivity_times_mean_free_path_along_worst_axis_1e-16_ohm_m2": 27.5}, "ground_state": {"method": "r²SCAN", "program": "dft", "energy_above_hull_meV_per_atom": 106, "magnetic_order": "none"}, "notes_on_the_results": {"notes": ["The plasma frequency is 4.03 eV in the ab plane and 2.62 along c, with a root mean square of 3.62. On their own k-mesh, these sums have 0.59 states per eV and atom at the Fermi level.", "The resistivity times λ is 12.4 × 10⁻¹⁶ Ω m² in the ab plane and 27.5 along c, with a harmonic mean of 15.2."]}, "run_times": {"this_property": ["r²SCAN single point with band energies (10 atoms, 256 k-points, bands at 56 k-points): 25 s on 4 vCPUs (AMD EPYC).", "r²SCAN single point with band energies, 9 runs (10 atoms, 256 k-points): from 12 s (bands at 126 k-points) to 41 s (bands at 966 k-points) on 16 vCPUs (AMD EPYC), summing to 4.0 min.", "BoltzTraP2, band interpolation and Boltzmann transport, 5 runs (10 atoms, 5 bands): from 4 s (56 irreducible k-points) to 37 s (1,932 irreducible k-points) on 4 vCPUs (AMD EPYC), summing to 60 s.", "Together these used 69 vCPU-minutes."]}}